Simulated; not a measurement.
{"formula": "Ti3PdZn4", "space_group": "P4/mmm", "property": "magnetic moments under pressure", "method": {"name": "r²SCAN, from cells of slightly less and more volume with the shape and atoms relaxed, at 0 K", "program": "dft", "known_error": "In our tests of r²SCAN on three strongly magnetic metals, the net moment's fall with pressure was within 12% of the measured one in two of them, but three times too small in YFe₂, and in 29 crystals whose d ln m/d ln V was 1 or more, another meta-GGA found no magnetic order in half, and typically differed by a factor of two in the rest."}, "notes": ["The remaining notes are on the crystal's structure and ground state.", "r²SCAN can give a metal moments that are too large, or that the real one lacks, and can choose the wrong order."], "caution": "The crystal's structure or ground state is in some doubt; see the notes after the results.", "structure": {"cell": {"a": 3.099, "c": 12.523}, "sites": [["Ti", "1a", 0, 0, 0], ["Ti", "2g", 0, 0, 0.2543], ["Pd", "1b", 0, 0, 0.5], ["Zn", "2h", 0.5, 0.5, 0.1249], ["Zn", "2h", 0.5, 0.5, 0.3865]], "relaxed_in": "r²SCAN", "starting_structure": "a calculated one from the Alexandria database"}, "values": {"log_moment_slope_with_log_volume": 2.47, "hydrostatic_bulk_modulus_GPa": 124}, "ground_state": {"method": "r²SCAN", "program": "dft", "energy_above_hull_meV_per_atom": 71, "magnetic_order": "antiferromagnetic", "kind_of_order_is_decided_in_this_method": false}, "notes_on_the_results": {"notes": ["With 2% less and more volume (steps of 0.02 in ln V), and the shape and atoms relaxed, in the same magnetic order, the pressure changes by +2.60 and −2.37 GPa, which is a bulk modulus of 124 GPa. Each 1% of volume changes a by 0.28% and c by 0.45%.", "The integral of the spin density's size, which is 0.30 μB per atom, changes by −4.90% when squeezed and by +5.00% when stretched, so d ln m/d ln V is 2.47.", "The remaining notes are on the crystal's structure and ground state.", "Started from a learned potential's guess instead, DFT relaxes the crystal into another form, with space group P4/mmm and 15.07 Å³ per atom, which is 15 meV per atom lower, and which the energy above the hull doesn't count."]}, "run_times": {"this_property": ["r²SCAN relaxation in a fixed cell, 7 runs (16 atoms, 484 k-points, spin-polarised): from 26 s (1 step) to 60 s (3 steps) on 16 vCPUs (AMD EPYC), summing to 4.5 min."]}}